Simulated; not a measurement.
{"formula": "Ca2MgTeO6", "space_group": "P2_1/c", "property": "infrared spectrum", "method": {"name": "r²SCAN, from the harmonic vibrations at Γ and the Born charges", "program": "dft", "known_error": "In our tests of r²SCAN on 200 measured infrared and Raman lines of 41 crystals, half of the frequencies were within 1.6% and nine in ten within 7%, soft ones worst, but no intensity was compared with a measurement."}, "notes": ["By symmetry, the optical modes are 12Ag + 12Bg, seen in Raman spectra alone; and 17Au + 16Bu, seen in infrared spectra alone.", "Only a few kinds of bond are examined in naming a mode's motion, so it may also stretch others.", "The lines are at their harmonic, transverse frequencies. Stability away from Γ wasn't calculated. Intensities are areas, averaged over directions and for a mole of the formula as it's written. A relative one has the largest as 100, and is null where symmetry forbids the line. Brackets give the direction of the field that is absorbed. Only the main shares of the kinetic energy are given.", "The values leave out spin–orbit coupling.", "The remaining notes are on the crystal's structure and ground state.", "The gap in r²SCAN is typically 20 to 30% too narrow, by our tests."], "caution": "Some of these results are doubtful; see the notes after them.", "values": {"infrared_active_lines": 33, "strongest_line_cm-1": 421, "its_intensity_km_per_mol": 788, "total_intensity_km_per_mol": 6540, "highest_polar_longitudinal_frequency_cm-1": 763, "lines": [{"frequency_cm-1": 115, "symmetry": "Au (∥ b)", "relative_intensity": 1, "raman_active": false, "kinetic_energy": "Te 46%, O 27%, Ca 27%"}, {"frequency_cm-1": 131, "symmetry": "Bu (⊥ b)", "relative_intensity": 9, "raman_active": false, "kinetic_energy": "Te 52%, O 29%, Ca 19%"}, {"frequency_cm-1": 155, "symmetry": "Ag", "relative_intensity": null, "raman_active": true, "kinetic_energy": "O 79%, Ca 21%"}, {"frequency_cm-1": 167, "symmetry": "Au (∥ b)", "relative_intensity": 0, "raman_active": false, "kinetic_energy": "Ca 83%"}, {"frequency_cm-1": 173, "symmetry": "Ag", "relative_intensity": null, "raman_active": true, "kinetic_energy": "Ca 85%"}, {"frequency_cm-1": 173, "symmetry": "Bg", "relative_intensity": null, "raman_active": true, "kinetic_energy": "Ca 53%, O 47%"}, {"frequency_cm-1": 185, "symmetry": "Ag", "relative_intensity": null, "raman_active": true, "kinetic_energy": "Ca 75%, O 25%"}, {"frequency_cm-1": 186, "symmetry": "Bu (⊥ b)", "relative_intensity": 24, "raman_active": false, "kinetic_energy": "Ca 66%, O 20%"}, {"frequency_cm-1": 187, "symmetry": "Au (∥ b)", "relative_intensity": 0, "raman_active": false, "kinetic_energy": "Te 63%, O 19%"}, {"frequency_cm-1": 195, "symmetry": "Bu (⊥ b)", "relative_intensity": 42, "raman_active": false, "kinetic_energy": "Ca 56%, Te 23%"}, {"frequency_cm-1": 196, "symmetry": "Au (∥ b)", "relative_intensity": 17, "raman_active": false, "kinetic_energy": "Ca 44%, O 21%, Te 20%"}, {"frequency_cm-1": 197, "symmetry": "Bg", "relative_intensity": null, "raman_active": true, "kinetic_energy": "O 63%, Ca 37%"}, {"frequency_cm-1": 209, "symmetry": "Bg", "relative_intensity": null, "raman_active": true, "kinetic_energy": "O 91%"}, {"frequency_cm-1": 215, "symmetry": "Bg", "relative_intensity": null, "raman_active": true, "kinetic_energy": "Ca 73%, O 27%"}, {"frequency_cm-1": 218, "symmetry": "Bu (⊥ b)", "relative_intensity": 44, "raman_active": false, "kinetic_energy": "Ca 55%, O 27%"}, {"frequency_cm-1": 235, "symmetry": "Au (∥ b)", "relative_intensity": 34, "raman_active": false, "kinetic_energy": "Ca 67%"}, {"frequency_cm-1": 249, "symmetry": "Bg", "relative_intensity": null, "raman_active": true, "kinetic_energy": "Ca 84%, O 16%"}, {"frequency_cm-1": 255, "symmetry": "Ag", "relative_intensity": null, "raman_active": true, "kinetic_energy": "O 79%, Ca 21%"}, {"frequency_cm-1": 257, "symmetry": "Ag", "relative_intensity": null, "raman_active": true, "kinetic_energy": "Ca 76%, O 24%"}, {"frequency_cm-1": 276, "symmetry": "Au (∥ b)", "relative_intensity": 0, "raman_active": false, "kinetic_energy": "O 74%, Mg 17%"}, {"frequency_cm-1": 281, "symmetry": "Au (∥ b)", "relative_intensity": 11, "raman_active": false, "kinetic_energy": "Mg 63%, O 31%"}, {"frequency_cm-1": 302, "symmetry": "Ag", "relative_intensity": null, "raman_active": true, "kinetic_energy": "O 81%, Ca 19%"}, {"frequency_cm-1": 303, "symmetry": "Au (∥ b)", "relative_intensity": 7, "raman_active": false, "kinetic_energy": "O 85%"}, {"frequency_cm-1": 304, "symmetry": "Bu (⊥ b)", "relative_intensity": 20, "raman_active": false, "kinetic_energy": "O 60%, Mg 26%"}, {"frequency_cm-1": 308, "symmetry": "Bu (⊥ b)", "relative_intensity": 18, "raman_active": false, "kinetic_energy": "Mg 56%, O 26%, Ca 17%"}, {"frequency_cm-1": 313, "symmetry": "Bg", "relative_intensity": null, "raman_active": true, "kinetic_energy": "O 65%, Ca 35%"}, {"frequency_cm-1": 323, "symmetry": "Bu (⊥ b)", "relative_intensity": 38, "raman_active": false, "kinetic_energy": "O 41%, Mg 39%"}, {"frequency_cm-1": 334, "symmetry": "Au (∥ b)", "relative_intensity": 31, "raman_active": false, "kinetic_energy": "Mg 72%, O 24%"}, {"frequency_cm-1": 335, "symmetry": "Bu (⊥ b)", "relative_intensity": 28, "raman_active": false, "kinetic_energy": "Mg 54%, O 33%"}, {"frequency_cm-1": 341, "symmetry": "Bu (⊥ b)", "relative_intensity": 10, "raman_active": false, "kinetic_energy": "O 61%, Mg 23%"}, {"frequency_cm-1": 346, "symmetry": "Au (∥ b)", "relative_intensity": 19, "raman_active": false, "kinetic_energy": "Mg 46%, O 32%, Ca 19%"}, {"frequency_cm-1": 370, "symmetry": "Au (∥ b)", "relative_intensity": 4, "raman_active": false, "kinetic_energy": "O 80%"}, {"frequency_cm-1": 387, "symmetry": "Bu (⊥ b)", "relative_intensity": 3, "raman_active": false, "kinetic_energy": "O 66%, Mg 28%"}, {"frequency_cm-1": 392, "symmetry": "Au (∥ b)", "relative_intensity": 64, "raman_active": false, "kinetic_energy": "O 53%, Te 35%"}, {"frequency_cm-1": 393, "symmetry": "Ag", "relative_intensity": null, "raman_active": true, "kinetic_energy": "O 97%"}, {"frequency_cm-1": 410, "symmetry": "Bu (⊥ b)", "relative_intensity": 69, "raman_active": false, "kinetic_energy": "O 62%, Te 25%"}, {"frequency_cm-1": 421, "symmetry": "Bu (⊥ b)", "relative_intensity": 100, "raman_active": false, "kinetic_energy": "O 66%, Te 24%"}, {"frequency_cm-1": 423, "symmetry": "Bg", "relative_intensity": null, "raman_active": true, "kinetic_energy": "O 95%"}, {"frequency_cm-1": 457, "symmetry": "Bg", "relative_intensity": null, "raman_active": true, "kinetic_energy": "O 99%"}, {"frequency_cm-1": 458, "symmetry": "Ag", "relative_intensity": null, "raman_active": true, "kinetic_energy": "O 100%"}, {"frequency_cm-1": 462, "symmetry": "Bu (⊥ b)", "relative_intensity": 2, "raman_active": false, "kinetic_energy": "O 64%"}, {"frequency_cm-1": 464, "symmetry": "Ag", "relative_intensity": null, "raman_active": true, "kinetic_energy": "O 100%"}, {"frequency_cm-1": 467, "symmetry": "Au (∥ b)", "relative_intensity": 3, "raman_active": false, "kinetic_energy": "O 64%, Te 17%"}, {"frequency_cm-1": 483, "symmetry": "Bg", "relative_intensity": null, "raman_active": true, "kinetic_energy": "O 99%"}, {"frequency_cm-1": 518, "symmetry": "Au (∥ b)", "relative_intensity": 4, "raman_active": false, "kinetic_energy": "O 77%"}, {"frequency_cm-1": 591, "symmetry": "Ag", "relative_intensity": null, "raman_active": true, "kinetic_energy": "O 100%", "motion": "stretches Te–O"}, {"frequency_cm-1": 595, "symmetry": "Ag", "relative_intensity": null, "raman_active": true, "kinetic_energy": "O 100%", "motion": "stretches Te–O"}, {"frequency_cm-1": 597, "symmetry": "Bg", "relative_intensity": null, "raman_active": true, "kinetic_energy": "O 100%", "motion": "stretches Te–O"}, {"frequency_cm-1": 658, "symmetry": "Bu (⊥ b)", "relative_intensity": 9, "raman_active": false, "kinetic_energy": "O 90%", "motion": "stretches Te–O"}, {"frequency_cm-1": 658, "symmetry": "Au (∥ b)", "relative_intensity": 82, "raman_active": false, "kinetic_energy": "O 91%", "motion": "stretches Te–O"}, {"frequency_cm-1": 672, "symmetry": "Bu (⊥ b)", "relative_intensity": 69, "raman_active": false, "kinetic_energy": "O 92%", "motion": "stretches Te–O"}, {"frequency_cm-1": 672, "symmetry": "Au (∥ b)", "relative_intensity": 0, "raman_active": false, "kinetic_energy": "O 90%", "motion": "stretches Te–O"}, {"frequency_cm-1": 675, "symmetry": "Bu (⊥ b)", "relative_intensity": 66, "raman_active": false, "kinetic_energy": "O 91%", "motion": "stretches Te–O"}, {"frequency_cm-1": 682, "symmetry": "Au (∥ b)", "relative_intensity": 0, "raman_active": false, "kinetic_energy": "O 87%", "motion": "stretches Te–O"}, {"frequency_cm-1": 715, "symmetry": "Bg", "relative_intensity": null, "raman_active": true, "kinetic_energy": "O 98%", "motion": "stretches Te–O"}, {"frequency_cm-1": 730, "symmetry": "Bg", "relative_intensity": null, "raman_active": true, "kinetic_energy": "O 100%", "motion": "stretches Te–O"}, {"frequency_cm-1": 741, "symmetry": "Ag", "relative_intensity": null, "raman_active": true, "kinetic_energy": "O 100%", "motion": "stretches Te–O"}]}, "structure": {"cell": {"a": 5.431, "b": 5.558, "c": 9.436, "beta": 124.98}, "sites": [["Ca", "4e", 0.2371, 0.0487, 0.7487], ["Mg", "2a", 0, 0, 0], ["Te", "2d", 0.5, 0, 0.5], ["O", "4e", 0.171, 0.1962, 0.4562], ["O", "4e", 0.259, 0.7169, 0.4514], ["O", "4e", 0.3485, 0.0285, 0.26]], "relaxed_in": "r²SCAN", "starting_structure": "a calculated one from the Alexandria database"}, "ground_state": {"method": "r²SCAN", "program": "dft", "energy_above_hull_meV_per_atom": 0, "magnetic_order": "none"}, "notes_on_the_results": {"notes": ["The second strongest line, at 658 cm⁻¹, is 82% as strong as the strongest, so a small error could make them change places.", "The Born charges, as means over directions and each element's atoms, are 2.43 for Ca, 2.38 for Mg, 4.67 for Te and −1.98 for O. A line's dipole needn't follow from the mean Born charges, since their principal values run from −2.59 to −1.60 for O."]}, "run_times": {"this_property": ["r²SCAN DFPT Γ-point phonons, permittivity and Born charges with their ground state (20 atoms, 36 k-points, further k-points of its own for the field's response): 40 s on 16 vCPUs (AMD EPYC)."]}}